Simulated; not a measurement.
{"formula": "Rb2NaMnO4", "space_group": "P2_1/m", "property": "lattice thermal conductivity", "of": {"temperature_K": 600}, "method": {"name": "the phonons' Boltzmann equation with three-phonon, four-phonon and isotope scattering but none by spins, and wave-like tunnelling between branches, on forces from r²SCAN+U", "program": "The DFT code, phono3py 4.13 and FourPhonon 1.3, with our own scripts for the force constants", "known_error": "In our tests near 300 K, some in PBEsol, crystals that were too anharmonic for this method or had imaginary modes came out at 0.3 to 4 times the measured value."}, "notes": ["The forces are those of the ferromagnetic state that was calculated, at 0 K. Heat that the spins carry is left out, and so is their scattering of phonons. That scattering would lower the lattice's part, above all where the spins are disordered. In our test at 300 K, MnF₂, MnO and MnTe, and NiO and Fe₂O₃ with a U, came out at 0.7 to 1.4 times their measured conductivities, but Cr₂O₃ at 3.4 times.", "An element's sites are numbered in the order in which the structure lists them.", "Wavevectors q are in the reciprocal axes of the conventional cell.", "The remaining notes are on the crystal's structure and ground state.", "In our tests on oxides, the gap in r²SCAN with a U missed measured ones by 0.5 eV on average, and was about as often too wide as too narrow.", "r²SCAN+U can choose the wrong magnetic order, or give one to a crystal that really has none."], "caution": "Some of these results are doubtful; see the notes after them.", "values": {"conductivity_W_per_m_K": null}, "structure": {"cell": {"a": 5.903, "b": 5.963, "c": 7.869, "beta": 92.45}, "sites": [["Rb", "2e", 0.1298, 0.25, 0.1749], ["Rb", "2e", 0.6953, 0.25, 0.489], ["Na", "2e", 0.6205, 0.25, 0.9702], ["Mn", "2e", 0.2015, 0.25, 0.7446], ["O", "2e", 0.2002, 0.25, 0.5307], ["O", "2e", 0.9338, 0.25, 0.8145], ["O", "4f", 0.3423, 0.0218, 0.8242]], "relaxed_in": "r²SCAN+U (U = 1.7 eV on Mn)", "starting_structure": "a measured one from the Crystallography Open Database"}, "ground_state": {"method": "r²SCAN+U", "program": "dft", "energy_above_hull_meV_per_atom": 0, "magnetic_order": "ferromagnetic", "kind_of_order_is_decided_in_this_method": false}, "notes_on_the_results": {"notes": ["The conductivity isn't settled, since at 600 K the calculated widths of its phonons are on average 19.7% of their frequencies, counting none as over 100%, and we trust this perturbation theory only up to 8%. Without four-phonon scattering, whose calculated rates are unsure once they are so high, the mean width would be 8.2%. The fitted force constants give no imaginary phonon.", "The solution itself came to 0.54 W/(m K), as a mean over directions. That and the figures below may be far off, and count as no values. In our tests, crystals that were too anharmonic mostly came out at 0.4 to 0.9 times their measured conductivities, but CuI at 4 times. The force constants were fitted to the forces in 86 randomly displaced supercells, with Born charges found by perturbation theory with PBEsol+U, on the crystal as relaxed in that, with a U of 3.9 eV on Mn.", "By direction, the solution came to 0.56 W/(m K) along a, 0.52 along b and 0.54 along c, and its principal values are 0.52, 0.53 and 0.58. The lowest lies along b.", "The heat capacity is 2.25 MJ/(m³ K). In displacements as large as classical thermal motion's, the cubic forces are 27% of the harmonic ones. The strongest bonds set that figure, which says little of a loosely held atom. Over all the modes, most of which carry little heat, the phonons' widths are on average 19.7% of their frequencies, and would be 8.2% without four-phonon scattering. Four-phonon collisions make 48% of the scattering of those that carry the heat.", "Half of the heat is carried by phonons below 42 cm⁻¹, and nine tenths below 337, in a spectrum that reaches 858 and whose widest gap runs from 377 to 752. Half is carried by free paths of over 0.95 nm, in modes that hold 1.3% of the heat capacity. Half is carried by phonons that are faster than 1.9 km/s, and half by those that live longer than 0.56 ps. These medians follow whichever modes still carry the heat, so more scattering can raise them.", "By frequency, in steps of 100 cm⁻¹ from zero, the shares of the heat are 78, 7, 3, 6, 0, 0, 0 and 3%, with 3% above 800. By branch, counted from the lowest at each wavevector, the first 6 carry 15, 29, 12, 5, 4 and 2%, and the other 42 together 33%.", "These are the 8 modes with the largest shares of the heat on this mesh of 567 wavevectors, each with its number of equivalent wavevectors, its frequency, speed and lifetime, and their joint share: branch 2 at q = (1/9, 0, 0), ×2, 15 cm⁻¹, 2.4 km/s, 17 ps, 5.5%; branch 2 at q = (0, 0, 1/7), ×2, 14 cm⁻¹, 2.3 km/s, 16 ps, 4.6%; branch 1 at q = (0, 0, 1/7), ×2, 12 cm⁻¹, 2.0 km/s, 10 ps, 2.2%; branch 3 at q = (1/9, 0, 0), ×2, 22 cm⁻¹, 3.5 km/s, 3.3 ps, 2.2%; branch 2 at q = (0, 1/9, 0), ×2, 14 cm⁻¹, 2.2 km/s, 6.5 ps, 1.7%; branch 1 at q = (0, 1/9, 1/7), ×4, 16 cm⁻¹, 2.0 km/s, 4.4 ps, 1.6%; branch 2 at q = (1/9, 1/9, 0), ×4, 23 cm⁻¹, 2.8 km/s, 2.2 ps, 1.5%; branch 3 at q = (0, 0, 1/7), ×2, 28 cm⁻¹, 4.5 km/s, 1.4 ps, 1.5%. The modes nearest Γ also stand for the longer waves that the mesh misses, so their shares, and those of the lowest frequencies, depend on the mesh. The four-phonon rates are sampled at random, so the lifetime and share of a mode that is scattered mostly that way can be far off.", "It would be 57% higher without four-phonon scattering, the same with one isotope of each element, and the same by relaxation times, which treat every collision as resisting the flow. Tunnelling between modes gives 67% of it, or 0.36 W/(m K), which is left out of the shares of the heat above. Our own correction for the longest sound waves, which phono3py's mesh samples poorly, gives 4% of the conductivity. In grains of 100 nm, whose walls scatter every phonon, it is 0.53 W/(m K), or 98% as much. That includes 0.36 W/(m K) of tunnelling, which was calculated again with the walls' scattering added to the modes' widths. Of the heat in those grains, tunnelling aside, half is carried below 48 cm⁻¹ and nine tenths below 344, and the lowest three branches carry 53%. With tunnelling, the conductivity within such a grain is 0.55 W/(m K) along a, 0.52 along b and 0.53 along c. Tunnelling isn't calculated again for the mean values without four-phonon scattering and with one isotope of each element, but is held at 0.36 W/(m K).", "By the fitted force constants, the lowest optical mode at Γ is 40 cm⁻¹, moving the atoms mostly along a, with 67% of its kinetic energy on Rb (57% on Rb1 and 10% on Rb2) and 19% on O (13% on O3); and the lowest mode of the waves that double the cell, at q = (1/2, 0, 0), is 22 cm⁻¹, with 52% of its kinetic energy on Rb (52% on Rb1) and 40% on O (23% on O3 and 17% on O2). Under 40 cm⁻¹ the fit can be off by tens of cm⁻¹, and can hide a weak instability. A mode can be low because its atoms are heavy, so these shares needn't show which atom is held most loosely.", "At 600 K its phonons are strongly damped. Heat then also shifts their frequencies, which is left out, and can change the value by a third or more.", "A separate calculation of its harmonic spectrum, by frozen waves, found no imaginary mode at its own wavevectors.", "The remaining notes are on the crystal's structure and ground state.", "The magnetic order is undecided, since the lowest states are too close to rank with confidence.", "The gap depends on the order: in r²SCAN+U and on the same k-points, another state, with opposed spins and no net moment, has a gap that is 0.18 eV wider."]}, "run_times": {"this_property": ["Drawing of randomly displaced supercells: 2 s on 4 vCPUs (AMD EPYC).", "r²SCAN+U single point, 90 runs (spin-polarised): from 10 s (48 atoms, 4 k-points) to 51 s (80 atoms, 2×2×2 k-mesh) on 16 vCPUs (AMD EPYC), summing to 34 min.", "PBEsol+U single point, 4 runs (16 atoms, spin-polarised): from 8 s (24 k-points, light settings) to 14 s (36 k-points) on 4 vCPUs (AMD EPYC), summing to 43 s.", "PBEsol+U single point (16 atoms, 150 k-points, spin-polarised): 12 s on 16 vCPUs (AMD EPYC).", "PBEsol+U search for the lowest filling of the orbitals, 2 runs (16 atoms, 12 k-points, spin-polarised, light settings): 7 s each on 4 vCPUs (AMD EPYC).", "PBEsol+U relaxation (16 atoms, 36 k-points, spin-polarised, 6 steps): 15 s on 16 vCPUs (AMD EPYC).", "PBEsol+U single point with band energies, 3 runs (16 atoms, 150 k-points, spin-polarised): from 14 s (bands at 9 k-points) to 21 s (bands at 99 k-points) on 16 vCPUs (AMD EPYC), summing to 52 s.", "PBEsol+U DFPT permittivity and Born charges with their ground state (16 atoms, 60 k-points, further k-points of its own for the field's response, spin-polarised): 56 s on 16 vCPUs (AMD EPYC).", "phono3py and FourPhonon, phonon Boltzmann transport with three-phonon scattering and randomly sampled four-phonon processes, after a fit of force constants to given forces (16 atoms, 567 three-phonon q-points): 6.9 min on 16 vCPUs (AMD EPYC).", "Together these used 12 vCPU-hours."]}}